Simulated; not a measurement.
{"formula": "CaBi2PdO6", "space_group": "R3", "property": "lattice thermal conductivity", "of": {"temperature_K": 300}, "method": {"name": "the phonons' Boltzmann equation with three-phonon, four-phonon and isotope scattering, and wave-like tunnelling between branches, on forces from r²SCAN", "program": "The DFT code, phono3py 4.13 and FourPhonon 1.3, with our own scripts for the force constants", "known_error": "In our test of r²SCAN near 300 K on 7 crystals with such strongly damped phonons, it was typically a factor of 1.4 from the measured value, and mostly too low."}, "notes": ["The crystal is taken as perfectly ordered, and any mixing of its elements on one kind of site, as in a solid solution, would usually lower the conductivity, and greatly if their masses differ widely.", "The conductivity is a mean over directions, for the perfect lattice as it is at 0 K, whether or not that survives to this temperature.", "The force constants were fitted to the forces in 142 randomly displaced supercells, with Born charges found by perturbation theory with r²SCAN.", "The strongest bonds set the cubic forces' share, which says little of a loosely held atom.", "The carriers' medians are weighted by the heat that each mode carries, and that of the free path needn't be the product of the other two. These medians follow whichever modes still carry the heat, so more scattering can raise them.", "Branches are counted from the lowest at each wavevector.", "The phonons' mesh has 729 wavevectors, and a listed mode's share of the heat is that of all its equivalent wavevectors together. The modes nearest Γ also stand for the longer waves that the mesh misses, so their shares, and those of the lowest frequencies, depend on the mesh. The four-phonon rates are sampled at random, so the lifetime and share of a mode that is scattered mostly that way can be far off.", "Tunnelling between branches is in the conductivity, and is left out of the shares of the heat and of the medians.", "An element's sites are numbered in the order in which the structure lists them.", "Wavevectors q are in the reciprocal axes of the conventional cell.", "The vibrations are calculated without spin–orbit coupling, which can shift them with such heavy atoms.", "The remaining notes are on the crystal's structure and ground state.", "In our tests on compounds of Rh, Ir, Pd, Pt or Au with oxygen or a halogen, the gap in r²SCAN was typically 30 to 50% narrower than HSE06's, which may itself be too wide."], "caution": "Some of these results are doubtful; see the notes after them.", "structure": {"cell": {"a": 5.8, "c": 14.47}, "sites": [["Ca", "3a", 0, 0, 0], ["Bi", "3a", 0, 0, 0.2189], ["Bi", "3a", 0, 0, 0.7254], ["Pd", "3a", 0, 0, 0.5151], ["O", "9b", 0.0062, 0.4121, 0.7779], ["O", "9b", 0.0457, 0.7636, 0.602]], "relaxed_in": "r²SCAN", "starting_structure": "a calculated one from the Alexandria database"}, "values": {"conductivity_W_per_m_K": 1.9, "conductivity_by_axis_W_per_m_K": {"a": 1.9, "b": 1.9, "c": 1.9}, "isotopically_pure_conductivity_W_per_m_K": 1.9, "conductivity_in_100_nm_grains_W_per_m_K": 1.6, "frequency_below_which_heat_is_carried_in_100_nm_grains_cm-1": {"50%": 50, "90%": 198}, "percent_of_heat_by_the_lowest_three_branches_in_100_nm_grains": 72, "lattice_thermal_diffusivity_mm2_per_s": 0.77, "isochoric_heat_capacity_MJ_per_m3_K": 2.42, "heat_carriers": {"median_free_path_nm": 14, "median_speed_km_per_s": 2.1, "median_lifetime_ps": 6.0, "percent_of_heat_capacity_that_carries_half_the_heat": 0.92}, "frequency_below_which_heat_is_carried_cm-1": {"50%": 47, "90%": 177}, "percent_of_heat_by_frequency_cm-1": {"0 to 50": 58, "50 to 100": 27, "100 to 150": 3, "150 to 200": 4, "200 to 250": 1, "250 to 300": 2, "300 to 350": 2, "over 350": 3}, "percent_of_heat_by_branch": {"1": 21, "2": 31, "3": 25, "4": 3, "5": 3, "6": 3, "7 to 30": 14}, "modes_that_carry_the_most_heat": [{"branch": 3, "at": "q = (1/9, 0, 0)", "equivalent_wavevectors": 6, "frequency_cm-1": 34, "speed_km_per_s": 4.5, "lifetime_ps": 9.0, "percent_of_heat": 5.5}, {"branch": 3, "at": "q = (0, 0, 1/3)", "equivalent_wavevectors": 2, "frequency_cm-1": 30, "speed_km_per_s": 3.7, "lifetime_ps": 29, "percent_of_heat": 4.7}, {"branch": 3, "at": "q = (0, 1/9, 1/3)", "equivalent_wavevectors": 6, "frequency_cm-1": 50, "speed_km_per_s": 4.1, "lifetime_ps": 9.5, "percent_of_heat": 4.4}, {"branch": 2, "at": "q = (1/9, 0, 0)", "equivalent_wavevectors": 6, "frequency_cm-1": 19, "speed_km_per_s": 2.7, "lifetime_ps": 19, "percent_of_heat": 4.1}, {"branch": 1, "at": "q = (1/9, 0, 0)", "equivalent_wavevectors": 6, "frequency_cm-1": 14, "speed_km_per_s": 2.4, "lifetime_ps": 18, "percent_of_heat": 3.0}, {"branch": 2, "at": "q = (0, 1/9, 1/3)", "equivalent_wavevectors": 6, "frequency_cm-1": 23, "speed_km_per_s": 2.2, "lifetime_ps": 16, "percent_of_heat": 2.1}, {"branch": 2, "at": "q = (1/9, 0, 1/3)", "equivalent_wavevectors": 6, "frequency_cm-1": 27, "speed_km_per_s": 2.5, "lifetime_ps": 12, "percent_of_heat": 2.1}, {"branch": 3, "at": "q = (1/9, 0, 1/3)", "equivalent_wavevectors": 6, "frequency_cm-1": 45, "speed_km_per_s": 3.8, "lifetime_ps": 5.0, "percent_of_heat": 2.0}], "heat_capacity_weighted_anharmonic_linewidth_percent_of_frequency": 5.4, "cubic_forces_at_classical_thermal_displacements_percent_of_harmonic": 16, "four_phonon_percent_of_heat_carrying_phonons_scattering": 16, "tunnelling_percent_of_conductivity": 25}, "ground_state": {"method": "r²SCAN", "program": "dft", "energy_above_hull_meV_per_atom": 58, "magnetic_order": "none"}, "notes_on_the_results": {"notes": ["The conductivity would be 16% higher without four-phonon scattering, and 1% lower in the relaxation-time approximation.", "Our own correction for the longest sound waves, which phono3py's mesh samples poorly, gives 11% of the conductivity.", "The grains' walls are taken to scatter every phonon. The conductivity in grains includes 0.47 W/(m K) of tunnelling, which was calculated again with the walls' scattering added to the modes' widths.", "Tunnelling isn't calculated again for the mean values without four-phonon scattering and with one isotope of each element, but is held at 0.46 W/(m K).", "By the fitted force constants, the lowest optical mode at Γ is 69 cm⁻¹, moving the atoms mostly perpendicular to c, with 76% of its kinetic energy on Bi (49% on Bi2 and 28% on Bi1) and 14% on O; and the lowest mode of the waves that double the cell, at q = (1/2, 0, 1/2), is 38 cm⁻¹, with 64% of its kinetic energy on Bi (34% on Bi2 and 30% on Bi1) and 27% on O (15% on O2 and 12% on O1). Under 40 cm⁻¹ the fit can be off by tens of cm⁻¹, and can hide a weak instability. A mode can be low because its atoms are heavy, so these shares needn't show which atom is held most loosely.", "At 300 K its phonons are strongly damped. Heat then also shifts their frequencies, which is left out, and can change the value by a third or more.", "A separate calculation of its harmonic spectrum, by frozen waves, found no imaginary mode at its own wavevectors."]}, "run_times": {"this_property": ["Drawing of randomly displaced supercells: 2 s on 4 vCPUs (AMD EPYC).", "r²SCAN single point, 68 runs: from 7 s (50 atoms, 2×2×2 k-mesh) to 16 s (50 atoms, 12 k-points) on 16 vCPUs (AMD EPYC), summing to 13 min.", "r²SCAN single point, 78 runs: from 15 s (30 atoms, 12 k-points) to 33 s (40 atoms, 12 k-points) on 4 vCPUs (AMD EPYC), summing to 30 min.", "r²SCAN DFPT permittivity and Born charges with their ground state (10 atoms, 5×5×5 k-mesh, further k-points of its own for the field's response): 15 s on 16 vCPUs (AMD EPYC).", "phono3py and FourPhonon, phonon Boltzmann transport with three-phonon scattering and randomly sampled four-phonon processes, after a fit of force constants to given forces (10 atoms, 729 three-phonon q-points): 3.4 min on 16 vCPUs (AMD EPYC).", "Together these used 6.5 vCPU-hours."]}}